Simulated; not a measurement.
{"series": "Ru(CH3C(O)CHC(CH2)O)* → Ru* + CH3C(O)CHC(CH2)O*, on the clean faces of conductors", "what_changes": "the face", "about": "These values are gathered from the members' own records, and the series may have further members that aren't given here. A pair of members is compared in the methods that have both. The methods disagree on it if two put it in opposite orders, each by more than any stated margin, and it's otherwise too close to tell if one is within that margin. Signs are counted likewise. A percentage is null where the mean size is within the margin. Agreement between methods doesn't show that they're right.", "quantities": [{"quantity": "the reaction's energy, in eV", "methods_and_checks": ["Plane-wave PAW DFT. rev-vdW-DF2 made the structures and vibrations, from starts that learned potentials proposed, and r²SCAN+rVV10, optB88-vdW and RPBE are single points on those structures. optB88-vdW is close kin to rev-vdW-DF2, so their agreement shows little, and RPBE has no dispersion, so it binds large fragments too weakly. A star marks what is adsorbed. Each fragment is alone in its cell on a clean face, where a film that grows is crowded and rough. Energies are electronic, with no zero-point energy unless they say so. Against 9 binding energies of H, O and small molecules on Ru, Rh and Ir, derived from measurements, the mean absolute error was 0.33 eV (29% of the mean size) in rev-vdW-DF2, 0.49 (43%) in r²SCAN+rVV10, 0.33 (29%) in optB88-vdW and 0.29 (25%) in RPBE. In rev-vdW-DF2, all of them were too strong. RPBE's error is mostly that of NH₃ and two alkanes, which it binds too weakly or not at all. In rev-vdW-DF2, 7 differences between them of over 0.2 eV (0.61 on average) were 25% off, and 100% had the right sign. So rev-vdW-DF2 missed our pass mark (0.2 eV and 25%, with differences under 50% off and 85% right in sign). Trends between faces are barely tested. No measured case had a halogen, a precursor or a large ligand, or was on Mo or a compound. In all 26 whole reactions that were checked against tabulated enthalpies (of metal halides, carbonyls and RuO₄), all four methods put the way from the gaseous precursor to the film too far uphill, by a mean 1.6 to 1.9 eV a molecule (47% to 57% of the mean size). Their spread doesn't show this error, and how it's shared among the steps is unknown."], "members": [{"member": "Ru(0001)", "rev-vdW-DF2": -0.05, "r²SCAN+rVV10": -0.1, "optB88-vdW": 0.04, "RPBE": 0.18}, {"member": "Ru(10-11)", "rev-vdW-DF2": -0.29, "r²SCAN+rVV10": -0.27, "optB88-vdW": -0.32, "RPBE": -0.18}, {"member": "Ru(10-15)", "rev-vdW-DF2": 0.31, "r²SCAN+rVV10": 0.3, "optB88-vdW": 0.28, "RPBE": 0.41}, {"member": "RuAl(110)", "rev-vdW-DF2": 0.28, "r²SCAN+rVV10": 0.34, "optB88-vdW": 0.21, "RPBE": 0.36}], "agreement": {"margin": 0.05, "all methods but RPBE": {"on_each_member's_sign": {"agree": 3, "disagree": 0, "too_close_to_tell": 1}, "on_each_pair's_order": {"agree": 5, "disagree": 0, "too_close_to_tell": 1}}, "all methods": {"on_each_member's_sign": {"agree": 3, "disagree": 1}, "on_each_pair's_order": {"agree": 5, "disagree": 0, "too_close_to_tell": 1}}, "r²SCAN+rVV10 against rev-vdW-DF2": {"on_each_member's_sign": {"agree": 3, "disagree": 0, "too_close_to_tell": 1}, "on_each_pair's_order": {"agree": 5, "disagree": 0, "too_close_to_tell": 1}, "mean_difference": 0.005, "mean_absolute_difference_as_percent_of_the_mean_size": 15.1, "mean_absolute_difference_in_changes_between_members_as_percent_of_their_mean_size": 16.9}, "optB88-vdW against rev-vdW-DF2": {"on_each_member's_sign": {"agree": 3, "disagree": 0, "too_close_to_tell": 1}, "on_each_pair's_order": {"agree": 5, "disagree": 0, "too_close_to_tell": 1}, "mean_difference": -0.01, "mean_absolute_difference_as_percent_of_the_mean_size": 23.7, "mean_absolute_difference_in_changes_between_members_as_percent_of_their_mean_size": 22.5}, "RPBE against rev-vdW-DF2": {"on_each_member's_sign": {"agree": 3, "disagree": 0, "too_close_to_tell": 1}, "on_each_pair's_order": {"agree": 5, "disagree": 0, "too_close_to_tell": 1}, "mean_difference": 0.13, "mean_absolute_difference_as_percent_of_the_mean_size": 55.9, "mean_absolute_difference_in_changes_between_members_as_percent_of_their_mean_size": 21.6}}}, {"quantity": "the barrier, as the rise from the reactants to the highest of them, the top and the products, in eV", "methods_and_checks": ["Plane-wave PAW DFT. rev-vdW-DF2 made the structures and vibrations, from starts that learned potentials proposed, and r²SCAN+rVV10, optB88-vdW and RPBE are single points on those structures. optB88-vdW is close kin to rev-vdW-DF2, so their agreement shows little, and RPBE has no dispersion, so it binds large fragments too weakly. A star marks what is adsorbed. Each fragment is alone in its cell on a clean face, where a film that grows is crowded and rough. Energies are electronic, with no zero-point energy unless they say so. Against 15 barriers of small molecules on Ru, Rh, Ir and NiAl, derived from measurements (three are those of functionals that match molecular beams, one of them RPBE), the mean absolute error was 0.41 eV (46% of the mean size) in rev-vdW-DF2, 0.50 (55%) in r²SCAN+rVV10, 0.35 (39%) in optB88-vdW and 0.16 (18%) in RPBE. On average rev-vdW-DF2 put the 7 from the gas 0.56 eV (77%) too low, the 5 splittings on the surface 0.29 eV (31%) too low and the 3 recombinations 0.28 eV (22%) too high. In rev-vdW-DF2, 29 differences between them of over 0.2 eV (0.87 on average) were 58% off, and 86% had the right sign. So rev-vdW-DF2 missed our pass mark (0.2 eV and 25%, with differences under 50% off and 85% right in sign). RPBE met it. Trends between faces are barely tested. No measured case had a halogen, a precursor or a large ligand, or was on Mo or a silicide. In all 26 whole reactions that were checked against tabulated enthalpies (of metal halides, carbonyls and RuO₄), all four methods put the way from the gaseous precursor to the film too far uphill, by a mean 1.6 to 1.9 eV a molecule (47% to 57% of the mean size). Their spread doesn't show this error, and how it's shared among the steps is unknown."], "members": [{"member": "Ru(0001)", "rev-vdW-DF2": 0.51, "r²SCAN+rVV10": 0.51, "optB88-vdW": 0.51, "RPBE": 0.55}, {"member": "Ru(10-11)", "rev-vdW-DF2": 0.74, "r²SCAN+rVV10": 0.74, "optB88-vdW": 0.74, "RPBE": 0.8}, {"member": "Ru(10-15)", "note": "On the lowest proposed path DFT found no saddle, and its products relaxed straight back to the reactants. The path may rise further, so the barrier is a lower bound for it.", "rev-vdW-DF2": 1.05, "r²SCAN+rVV10": 1.11, "optB88-vdW": 1.06, "RPBE": 0.95}, {"member": "RuAl(110)", "note": "On a rigid slab the saddle has no imaginary mode, so its lowest one is left out of the rates.", "rev-vdW-DF2": 0.7, "r²SCAN+rVV10": 0.7, "optB88-vdW": 0.61, "RPBE": 0.79}], "agreement": {"margin": 0.05, "all methods but RPBE": {"on_each_member's_sign": {"agree": 4, "disagree": 0}, "on_each_pair's_order": {"agree": 5, "disagree": 0, "too_close_to_tell": 1}}, "all methods": {"on_each_member's_sign": {"agree": 4, "disagree": 0}, "on_each_pair's_order": {"agree": 5, "disagree": 0, "too_close_to_tell": 1}}, "r²SCAN+rVV10 against rev-vdW-DF2": {"on_each_member's_sign": {"agree": 4, "disagree": 0}, "on_each_pair's_order": {"agree": 5, "disagree": 0, "too_close_to_tell": 1}, "mean_difference": 0.015, "mean_absolute_difference_as_percent_of_the_mean_size": 2.0, "mean_absolute_difference_in_changes_between_members_as_percent_of_their_mean_size": 10.8}, "optB88-vdW against rev-vdW-DF2": {"on_each_member's_sign": {"agree": 4, "disagree": 0}, "on_each_pair's_order": {"agree": 5, "disagree": 0, "too_close_to_tell": 1}, "mean_difference": -0.02, "mean_absolute_difference_as_percent_of_the_mean_size": 3.3, "mean_absolute_difference_in_changes_between_members_as_percent_of_their_mean_size": 18.1}, "RPBE against rev-vdW-DF2": {"on_each_member's_sign": {"agree": 4, "disagree": 0}, "on_each_pair's_order": {"agree": 5, "disagree": 0, "too_close_to_tell": 1}, "mean_difference": 0.0225, "mean_absolute_difference_as_percent_of_the_mean_size": 9.7, "mean_absolute_difference_in_changes_between_members_as_percent_of_their_mean_size": 35.5}}}]}